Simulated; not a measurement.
{"series": "Guests making the same hops into vacancies of amorphous Cu₅₀Zr₅₀, in which only the guest changes", "guest": "P", "host": "amorphous Cu₅₀Zr₅₀", "what": "One P atom on a site of Cu or Zr, hopping into a vacancy of that site's element beside it. A real glass needn't diffuse by vacancies, which can close up, above all when it's warm.", "method": "Plane-wave PAW DFT in our DFT code, in neutral cells at the host's own lattice, with a Gaussian smearing of 0.1 eV and no vibrational terms. r²SCAN relaxed the atoms to about 0.025 eV/Å, and ran climbing-image elastic bands to 0.06, at the one k-point (¼, ¼, ¼) and without the program's default test that a top has only one unstable direction. Its energies are single points with a search for lower electronic states, on a shifted 2×2×2 mesh, with a smooth cutoff centred on 510 eV, and are extrapolated to no smearing. PBEsol and RPBE have the same structures, scaled to the host's volume in that functional, with no relaxation or search of their own, so a very low barrier can come out negative. They start from r²SCAN's state, or for a foreign guest from V to Ni afresh, with a moment on it.", "search": "The learned potential PET-MAD-S 1.6 tried 96 random vacancies, each with up to three of its nearest like atoms. 54 stayed open at both ends of a hop with a barrier, and each took its easiest such hop. r²SCAN ran 12 of them for the host's own atom, and these are among those that it confirmed. So they aren't a fair sample of all its sites, and probably favour that atom over a guest. A guest starts from that atom's band. The potential also relaxed three bowed paths for it, and r²SCAN ran the lowest that went another way, if that was about as low. Other neighbours' hops, and the vacancy's way back round the guest, weren't tried.", "definitions": "The substitution energy is that of exchanging a host atom for the guest, with both elements as reservoirs. It and the binding count from any lower state to which the host relaxed once its atom was put back (host_settled_by_eV). A vacancy's formation energy is against its own element too. The binding is positive where the guest makes the vacancy cheaper to form. The barrier is the path's top over its start. The activation over the host's own atom is the guest's barrier, less that atom's on the same hop and less the binding. An element's reference is its crystal, relaxed in each functional: black P, which swells by over 30% in RPBE; face-centred cubic Cu; hexagonal close-packed Zr. A rate is (kT/h) exp(−barrier/kT), with that prefactor assumed, for a guest that is already at the start. It ignores the hop back, and so is no rate of diffusion. Neighbours lie within 0.45 Å of the sum of the two covalent radii. Charges and volumes are Bader's, and are null where the program warned of unstable basins at or beside the guest, and for Be, whose charges proved erratic. Moments are Hirshfeld's, and in a host that is otherwise no magnet a small one on the cell alone may be an artefact. atoms_near lists those within 3.6 Å of the guest, by their x, y and z from it in Å. band is at the one k-point, and gives each image's distance of the guest from its start in Å, and its energy in eV. Of the other bands, an unfinished one was usually stopped as too high, so its top is no saddle, and one to no well ends under 0.05 eV below its top. band's_warnings are the program's own codes. estimated_change_at_a_relaxed_volume_eV comes from the pressures and the bulk modulus, and isn't included in any value.", "lab_check": "This missed its check. In 14 cases in glasses of metals alone, changes between guests in the main method's mean activation over the host's own atom were set against those in measured activation energies of diffusion (Hahn et al., 1987; Dörner and Mehrer, 1991; Sharma et al., 1994; Faupel et al., 2003). They were off by a mean of 0.28 eV, or 99% of their measured size, and 3 of the 6 over 0.3 eV had the right sign. No barrier, binding, substitution energy or vacancy's energy was checked by itself.", "known_errors": "Sites differ, and one guest's barriers in one host scatter by a median 60% of their mean. A missed path leaves a barrier too high. Twice as many bowed paths from another seed moved 48 barriers by a mean of 0.000 eV (0.0% of their mean size). Going from the one k-point to the mesh moved 1309 barriers of voids and vacancies by a mean of 0.05 eV (5% of their mean size), and a 3×3×3 mesh then moved 16 voids' barriers by a mean of 0.02 eV (1% of their mean size). VASP's r²SCAN, on the same structures, differed from 23 barriers by a mean of 0.005 eV (0.5% of their mean size). The test of a top's order left 13 voids' barriers unchanged, 12 of them in metallic glasses. Three more, in trial cells of nitrides, gave no comparison, as the repeat found a lower start. No larger cell was tried.", "the_host": {"cells": "3 periodic cells with no surface, chosen from four or five for a low energy and no strong Bragg peak, though so small a cell can be partly ordered or demixed. Learned potentials quenched them from the melt (NEP89, under 1 GPa, at about 1 and 6 K/ps). The learned PET-MAD-S 1.6 annealed each briefly and kept whichever of 530 or more local disturbances, swaps of unlike atoms among them, lowered it, and r²SCAN relaxed it to about zero stress. Such a glass can still settle further, and a deposited film can be more porous, less pure or crystalline.", "atoms_in_a_cell": {"Cu": 50, "Zr": 50}, "in_r²SCAN_without_spin": {"density_g_cm3": 7.39, "one_cell's_rough_bulk_modulus_GPa": 120, "states_at_the_Fermi_level_per_eV_and_atom": 0.82}}, "over_the_hops": {"on_Cu_sites": {"substitution_energy_eV": {"count": 3, "mean": {"r²SCAN": -2.57, "PBEsol": -2.48, "RPBE": -2.22}, "r²SCAN's_range": [-2.76, -2.27], "r²SCAN's_standard_error": 0.15, "methods'_agreement_beyond_0.05_eV": {"on_each_member's_sign": {"agree": 3, "disagree": 0}, "on_each_pair's_order": {"agree": 2, "disagree": 1}}}, "binding_to_the_vacancy_eV": {"count": 1, "mean": {"r²SCAN": -0.07, "PBEsol": 0.06, "RPBE": -0.05}, "methods'_agreement_beyond_0.05_eV": {"on_each_member's_sign": {"agree": 0, "disagree": 1}}}, "barrier_eV": {"count": 1, "mean": {"r²SCAN": 0.46, "PBEsol": 0.33, "RPBE": 0.41}, "methods'_agreement_beyond_0.05_eV": {"on_each_member's_sign": {"agree": 1, "disagree": 0}}}, "activation_over_the_host's_own_atom_eV": {"count": 1, "mean": {"r²SCAN": 0.41, "PBEsol": 0.2, "RPBE": 0.37}, "methods'_agreement_beyond_0.05_eV": {"on_each_member's_sign": {"agree": 1, "disagree": 0}}}}, "on_Zr_sites": {"substitution_energy_eV": {"count": 1, "mean": {"r²SCAN": -0.65, "PBEsol": -0.69, "RPBE": -0.55}, "methods'_agreement_beyond_0.05_eV": {"on_each_member's_sign": {"agree": 1, "disagree": 0}}}, "binding_to_the_vacancy_eV": null, "barrier_eV": null, "activation_over_the_host's_own_atom_eV": null}}, "hops": [{"hop": 1, "cell": 1, "between_sites_of": "Cu", "no_barrier": "Beside this guest, a host atom (Cu) moved into the vacancy, so the guest doesn't make this hop.", "no_binding": "The vacancy didn't stay open beside this guest.", "substitution_energy_eV": {"r²SCAN": -2.27, "PBEsol": -2.21, "RPBE": -1.98}, "barrier_of_the_host's_own_atom_eV": {"r²SCAN": 0.57, "PBEsol": 0.59, "RPBE": 0.5}, "vacancy's_formation_energy_with_no_guest_eV": {"r²SCAN": 0.63, "PBEsol": 0.57, "RPBE": 0.49}, "in_r²SCAN": {"with_no_vacancy": {"distance_from_the_site_Å": 0.4, "neighbours": {"Cu": {"count": 2, "shortest_Å": 2.3, "mean_Å": 2.42}, "Zr": {"count": 6, "shortest_Å": 2.57, "mean_Å": 2.69}}, "charge_e": -1.67, "volume_Å³": 20.3, "moment_μB": 0.0}, "at_the_start": {"neighbours": {"Cu": {"count": 2, "shortest_Å": 2.31, "mean_Å": 2.45}, "Zr": {"count": 6, "shortest_Å": 2.59, "mean_Å": 2.68}}, "charge_e": -1.69, "volume_Å³": 20.5, "moment_μB": 0.0, "atoms_near": "Cu -0.01 -0.60 -2.23; Cu 2.13 0.53 1.35; Zr -0.73 1.77 1.75; Zr 1.90 -1.76 -0.41; Zr 1.50 1.83 -1.21; Zr -1.84 -1.94 0.16; Zr 0.12 -1.30 2.39; Zr -2.06 1.11 -1.55; Cu -3.10 0.23 1.03"}}}, {"hop": 2, "cell": 1, "between_sites_of": "Zr", "no_barrier": "Beside this guest, a host atom (Cu) moved into the vacancy, so the guest doesn't make this hop.", "left_the_site": "With no vacancy beside it, the guest slid 1.0 Å off the site.", "no_binding": "The vacancy didn't stay open beside this guest.", "substitution_energy_eV": {"r²SCAN": -0.65, "PBEsol": -0.69, "RPBE": -0.55}, "barrier_of_the_host's_own_atom_eV": {"r²SCAN": 0.26, "PBEsol": 0.25, "RPBE": 0.29}, "vacancy's_formation_energy_with_no_guest_eV": {"r²SCAN": 2.32, "PBEsol": 2.31, "RPBE": 2.01}, "in_r²SCAN": {"with_no_vacancy": {"distance_from_the_site_Å": 1.0, "neighbours": {"Cu": {"count": 4, "shortest_Å": 2.3, "mean_Å": 2.39}, "Zr": {"count": 4, "shortest_Å": 2.59, "mean_Å": 2.65}}, "charge_e": -1.36, "volume_Å³": 18.8, "moment_μB": 0.0}, "at_the_start": {"neighbours": {"Cu": {"count": 3, "shortest_Å": 2.4, "mean_Å": 2.5}, "Zr": {"count": 6, "shortest_Å": 2.84, "mean_Å": 2.91}}, "charge_e": -1.34, "volume_Å³": 21.0, "moment_μB": 0.0, "cell's_moment_μB": 1.6}}}, {"hop": 3, "cell": 2, "between_sites_of": "Cu", "no_barrier": "Beside this guest, a host atom (Zr) moved into the vacancy, so the guest doesn't make this hop.", "no_binding": "The vacancy didn't stay open beside this guest.", "substitution_energy_eV": {"r²SCAN": -2.68, "PBEsol": -2.67, "RPBE": -2.35}, "barrier_of_the_host's_own_atom_eV": {"PBEsol": 1.83}, "vacancy's_formation_energy_with_no_guest_eV": {"PBEsol": 1.41, "RPBE": 1.33}, "in_r²SCAN": {"with_no_vacancy": {"distance_from_the_site_Å": 0.2, "neighbours": {"Cu": {"count": 1, "shortest_Å": 2.84, "mean_Å": 2.84}, "Zr": {"count": 9, "shortest_Å": 2.74, "mean_Å": 2.81}}, "charge_e": -1.98, "volume_Å³": 22.3, "moment_μB": 0.0, "cell's_moment_μB": 1.3}, "at_the_start": {"neighbours": {"Zr": {"count": 9, "shortest_Å": 2.72, "mean_Å": 2.78}}, "charge_e": null, "moment_μB": 0.0, "cell's_moment_μB": 1.0, "atoms_near": "Zr 1.06 0.50 2.46; Zr -0.61 2.55 0.75; Zr -0.46 -2.31 1.38; Zr 2.05 1.70 -0.61; Zr -1.91 -1.47 -1.30; Zr 2.38 -1.26 0.61; Zr -0.52 1.03 -2.57; Zr -2.43 0.11 1.56; Zr 1.15 -1.34 -2.30; Cu -2.52 1.39 -0.77"}}}, {"hop": 4, "cell": 3, "between_sites_of": "Cu", "barrier_eV": {"r²SCAN": 0.46, "PBEsol": 0.33, "RPBE": 0.41}, "end_over_start_eV": {"r²SCAN": 0.33, "PBEsol": 0.19, "RPBE": 0.29}, "substitution_energy_eV": {"r²SCAN": -2.76, "PBEsol": -2.54, "RPBE": -2.33}, "binding_to_the_vacancy_eV": {"r²SCAN": -0.07, "PBEsol": 0.06, "RPBE": -0.05}, "activation_over_the_host's_own_atom_eV": {"r²SCAN": 0.41, "PBEsol": 0.2, "RPBE": 0.37}, "barrier_of_the_host's_own_atom_eV": {"r²SCAN": 0.12, "PBEsol": 0.07, "RPBE": 0.08}, "log10_of_the_hop's_rate_per_s": {"100 °C": {"r²SCAN": 6.6, "PBEsol": 8.4, "RPBE": 7.4, "spread": 1.8}, "400 °C": {"r²SCAN": 9.7, "PBEsol": 10.7, "RPBE": 10.1, "spread": 1.0}}, "in_r²SCAN": {"with_no_vacancy": {"distance_from_the_site_Å": 0.1, "neighbours": {"Cu": {"count": 3, "shortest_Å": 2.44, "mean_Å": 2.49}, "Zr": {"count": 6, "shortest_Å": 2.63, "mean_Å": 2.7}}, "charge_e": null, "moment_μB": 0.0, "cell's_moment_μB": 0.6}, "at_the_start": {"neighbours": {"Cu": {"count": 2, "shortest_Å": 2.62, "mean_Å": 2.73}, "Zr": {"count": 7, "shortest_Å": 2.66, "mean_Å": 2.8}}, "charge_e": -1.72, "volume_Å³": 23.4, "moment_μB": 0.0, "cell's_moment_μB": 1.3, "atoms_near": "Cu -1.50 -1.62 -1.41; Zr 1.20 -2.04 -1.22; Zr 0.02 2.69 -0.31; Zr -1.42 -1.90 1.32; Zr 2.65 0.63 0.26; Zr -2.49 0.95 0.66; Cu 1.58 0.74 -2.23; Zr -1.23 0.86 -2.51; Zr 1.55 -1.50 2.24"}, "at_the_top": {"neighbours": {"Cu": {"count": 1, "shortest_Å": 2.79, "mean_Å": 2.79}, "Zr": {"count": 6, "shortest_Å": 2.71, "mean_Å": 2.78}}, "charge_e": null, "moment_μB": 0.0, "cell's_moment_μB": 1.1}, "moving_most_across_the_top": "the guest", "at_the_end": {"neighbours": {"Cu": {"count": 2, "shortest_Å": 2.59, "mean_Å": 2.69}, "Zr": {"count": 7, "shortest_Å": 2.69, "mean_Å": 2.85}}, "charge_e": null, "moment_μB": 0.0, "cell's_moment_μB": 2.3}, "jump_Å": 2.08, "neighbours_left_behind": 4, "other_atoms_that_moved_over_1_Å": [], "band": [[0.0, 0.0], [0.1, 0.03], [0.4, 0.21], [1.0, 0.34], [1.6, 0.47], [2.0, 0.35], [2.1, 0.3]], "moved_with_spin": false, "rise_in_the_cell's_pressure_from_start_to_top_GPa": -0.26, "estimated_change_at_a_relaxed_volume_eV": {"barrier": -0.01}}}], "run_times": ["r²SCAN relaxations and elastic bands in our DFT code, for a hop into a vacancy, 6 runs (99 atoms): 26 to 103 s each on one H100.", "searches for lower electronic states, and single points in r²SCAN, PBEsol and RPBE, in our DFT code, 6 runs (99 to 100 atoms): 63 to 304 s each on one H200.", "a search for paths on the learned potential PET-MAD-S 1.6, 4 runs (99 atoms): 384 to 770 s each on 4 vCPUs (AMD EPYC).", "searches for lower electronic states, and single points in r²SCAN, PBEsol and RPBE, in our DFT code, 9 runs (99 to 100 atoms): 43 to 286 s each on one H100.", "r²SCAN relaxations in our DFT code, of a guest on the host's site, 4 runs (100 atoms): 252 to 418 s each on 8 vCPUs (AMD EPYC 9755).", "r²SCAN relaxations and elastic bands in our DFT code, for a hop into a vacancy, 2 runs (99 atoms): 30 to 34 s each on one H200.", "r²SCAN relaxation of an element's crystal in our DFT code, 3 runs (1 to 4 atoms): 9 to 27 s each on 8 vCPUs (AMD EPYC).", "PBEsol relaxation of an element's crystal in our DFT code, 3 runs (1 to 4 atoms): 7 to 21 s each on 8 vCPUs (AMD EPYC).", "RPBE relaxation of an element's crystal in our DFT code, 3 runs (1 to 4 atoms): 8 to 36 s each on 8 vCPUs (AMD EPYC)."]}